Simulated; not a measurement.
{"formula": "MnV2Se4", "space_group": "C2/m", "property": "effective masses", "method": {"name": "r²SCAN without spin–orbit coupling or phonons, as the bare bands' conductivity masses, averaged over each edge's carriers at 300 K", "program": "The DFT code and BoltzTraP2 26.3.1", "known_error": "We have no test on magnets or on bands as narrow as its electrons', whose masses depend strongly on the functional, and whose real carriers often hop as small polarons."}, "notes": ["A carrier's mass is the harmonic mean over directions.", "The distance to the next band is the least at one k-point, among the states within 0.1 eV of the edge.", "The moments are held in their order, which a real crystal may have lost at 300 K. Another order, even of nearly the same energy, can halve or double a heavy mass.", "The remaining notes are on the crystal's structure and ground state.", "r²SCAN can choose the wrong magnetic order, or give one to a crystal that really has none."], "caution": "Some of these results are doubtful; see the notes after them.", "values": {"electron_mass_mₑ": 4.4, "electron_masses_by_direction_mₑ": {"at 4° from c": 2.6, "along b": 5.5, "at 4° from the normal to the bc plane": 9.5}, "electron_density_of_states_mass_mₑ": 4.0, "effective_density_of_conduction_states_at_300_K_per_cm3": 2e+20, "distance_to_the_next_conduction_band_of_its_spin_eV": 0.03, "hole_mass_mₑ": 2.4, "hole_masses_by_direction_mₑ": {"along b": 1.4, "along [10−1]": 2.8, "at 20° from the normal to the ab plane": 5.3}, "hole_density_of_states_mass_mₑ": 3.4, "effective_density_of_valence_states_at_300_K_per_cm3": 1.6e+20, "distance_to_the_next_valence_band_of_its_spin_eV": 0.1}, "structure": {"cell": {"a": 13.545, "b": 3.687, "c": 6.245, "beta": 115.35}, "sites": [["Mn", "2a", 0, 0, 0], ["V", "4i", 0.2548, 0, 0.2949], ["Se", "4i", 0.1199, 0, 0.4633], ["Se", "4i", 0.3588, 0, 0.0167]], "relaxed_in": "r²SCAN", "starting_structure": "a calculated one from the Open Quantum Materials Database"}, "ground_state": {"method": "r²SCAN", "program": "dft", "energy_above_hull_meV_per_atom": 1, "magnetic_order": "antiferromagnetic"}, "notes_on_the_results": {"notes": ["The gap of these bands, 0.53 eV, is well under HSE06's, 1.17, but HSE06 can overstate the gaps of such compounds, so either may be the nearer.", "The real crystal may be a metal, without these band edges.", "The magnetic cell is twice as large as the crystal's primitive cell. That folds the bands, so the next band can be the same one, brought from another wavevector.", "The remaining notes are on the crystal's structure and ground state.", "In its magnetic order, a distortion shifts atoms by up to 0.02 Å, which is averaged out in the structure that is given.", "Without a U, the gap in r²SCAN of a compound with moments on an open d shell can be several times too narrow."]}, "run_times": {"this_property": ["r²SCAN single point with band energies, 6 runs (14 atoms, 144 k-points, spin-polarised): from 33 s (bands at 1 k-point) to 1.9 min (bands at 320 k-points) on 16 vCPUs (AMD EPYC), summing to 8.3 min.", "BoltzTraP2, band interpolation and Boltzmann transport (14 atoms, 12 bands, 557 irreducible k-points): 7 s on 4 vCPUs (AMD EPYC).", "Together these used 2.2 vCPU-hours."]}}